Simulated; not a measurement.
{"formula": "Sr4CrRe2O12", "space_group": "R-3m", "property": "orbital make-up of the electronic states", "method": {"name": "r²SCAN+U (U = 1 eV on Cr), with Löwdin's projections of the states", "program": "our DFT code", "known_error": "In our tests on eleven compounds of Cr to Ni, VASP's U, which acts on other orbitals than our DFT code's, gave the d states 1 to 9 points more of the valence edge, in one made the lowest empty state another band's, and moved the d states' centre up by up to 0.4 eV and the anion's p down by up to 0.6 in the five where those were compared, while another choice of orbitals often changes a share by 10 to 60% of itself."}, "notes": ["Our DFT code projects the states on free atoms' orbitals, made orthogonal by Löwdin's method, and our own script averages over energy, so counts and shares are approximate.", "A shell's centre is the mean energy of the middle 80% of its filled states, over all its element's atoms, and its marks are the means around their 10% and 90% points. Its count includes its share of the bonds, so a formally empty shell has one too.", "What a shell has below the lowest energy that is counted, as in the 2s bands of N, O and F, is left out, so its count can be short.", "Energies are from the Fermi level, and states are counted down to −12 eV. A shell may have gaps between its marks, so its centre is a mean and needn't be a level. Weight in a distant band can pull a mark far out, and the centre too.", "The U lowers the filled states of the shell that it acts on and raises the empty ones, so these figures depend on its size.", "Densities of states are of both spins, and are converged to about 5%, except beside narrow peaks and in dips. Those at the Fermi level are averaged over about 0.1 eV, so beside a steep edge they take in its tail.", "The rest of the states lies in shells that aren't named, such as most elements' outer s, or in no orbital, as between the atoms. Most metals' empty p shells aren't projected on, so their neighbours' counts and shares take in part of that weight.", "The empty d shell of Sr is projected on for the shares, and not for the counts.", "The d shell of Sr is wide enough to take in part of the neighbours' states, so its weight at the Fermi level can be too high.", "These states are calculated without spin–orbit coupling, which would split Re 5d.", "The remaining notes are on the crystal's structure and ground state.", "r²SCAN+U can choose the wrong magnetic order, or give one to a crystal that really has none."], "caution": "The crystal's structure or ground state is in some doubt; see the notes after the results.", "structure": {"cell": {"a": 5.504, "c": 26.73}, "sites": [["Sr", "6c", 0, 0, 0.1335], ["Sr", "6c", 0, 0, 0.2905], ["Cr", "3a", 0, 0, 0], ["Re", "6c", 0, 0, 0.4197], ["O", "18h", 0.1637, 0.8363, 0.6248], ["O", "18h", 0.1632, 0.8368, 0.4555]], "relaxed_in": "r²SCAN+U (U = 1 eV on Cr)", "starting_structure": "a guess, made by putting other elements into a known structure and scaling its cell"}, "values": {"filled_shells": {"Cr 3d": {"electrons_per_atom": 4.1, "centre_eV": -3.84, "lower_mark_eV": -7.1, "upper_mark_eV": -1.6}, "Re 5d": {"electrons_per_atom": 4.0, "centre_eV": -7.16, "lower_mark_eV": -7.9, "upper_mark_eV": -3.5}, "O 2p": {"electrons_per_atom": 5.0, "centre_eV": -4.81, "lower_mark_eV": -7.5, "upper_mark_eV": -2.9}}, "states_at_the_fermi_level_per_eV_per_atom": 0.2, "mean_states_per_eV_per_atom_in_ranges_from_the_fermi_level": {"−1.5 to 0 eV": 0.04, "−0.3 to 0 eV": 0.17, "0 to 0.3 eV": 0.29, "0 to 1.5 eV": 0.39}, "shares_at_the_fermi_level_percent": {"Re 5d": 54, "O 2p": 33, "Sr 4d": 5, "Cr 3d": 4, "the rest": 3}, "states_at_the_fermi_level_per_eV_per_atom_of_its_element": {"Sr 4d": 0.046, "Cr 3d": 0.17, "Re 5d": 1.03, "O 2p": 0.11}}, "ground_state": {"method": "r²SCAN+U", "program": "our DFT code", "energy_above_hull_meV_per_atom": 0, "magnetic_order": "ferromagnetic"}, "notes_on_the_results": {"notes": ["Within 1.5 eV of the Fermi level the density of states, per eV and atom and averaged over about 0.1 eV, is highest (0.74) at +0.75 eV. It stays above half of that from +0.28 to +0.97 eV. Unaveraged, it is under 0.002, as in a gap or a very light band, from about −1.48 to −0.33 eV.", "The remaining notes are on the crystal's structure and ground state.", "The Cr ions lie on a symmetry axis and, by a rough count from the net moment, may have their d level partly filled. Uniform strains that split it led to no clearly lower state, but no run started from a Jahn–Teller distortion that alternates from ion to ion. So r²SCAN+U could have missed a gap that needs such a distortion, or an order of the orbitals or charges.", "The electrons with a U may settle in several states, and this is the lowest that a search found in this cell.", "The ground state's Fermi level lies about 0.3 eV above a gap of about 1.1 eV, with 1 electron between them for every 19 atoms.", "The crystal comes out as a metal with its U, which suits insulators: a U favours moments, and an order of charges or orbitals that would open a gap can be missed."]}, "run_times": {"this_property": ["Our DFT code, r²SCAN+U single point with density of states, 2 runs (19 atoms, 8×8×8 k-mesh, 14×14×14 k-mesh for the density of states, spin-polarised): 60 s to 3.5 min each on 16 vCPUs.", "Of these, the runs added for the analysis of the shells (methods run: r²SCAN+U) used 16 vCPU-minutes.", "Of these, the runs added for the analysis of the Fermi level (methods run: r²SCAN+U) used 55 vCPU-minutes.", "A calculation may also rest on runs that weren't added for it."]}}